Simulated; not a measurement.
{"title": "SF₄ breaking its S–F bond, on bare β-Si₃N₄(0001)", "sort": "an etchant's dissociation", "process": "chemical etching, by neutral molecules or atoms in a vacuum, with no ions, light or solvent", "equation": "the surface + SF₄(g) → 3 F (each on 1 Si) + SF (on 1 N), with the surface's Si93–N103 parted, and Si87–N102 and Si93–N98 formed", "notation": "A star marks an atom that is bound to the rest of the solid, a dot a dangling bond, and (g) one molecule or atom in the gas.", "surface": "bare β-Si₃N₄(0001).", "molecules": ["SF₄, sulfur tetrafluoride"], "series": [{"series": "A molecule breaks one of its bonds on a bare surface (the surface: bare β-Si₃N₄(0001))", "what_changes": "the etchant", "here": "SF₄"}, {"series": "A molecule breaks one of its bonds on a bare surface (the etchant: SF₄)", "what_changes": "the surface and its site", "here": "bare β-Si₃N₄(0001)"}], "method": {"slab": "The slab was cut from the bulk crystal, with five atomic planes. Its lowest layers are held at the bulk's places, and their cut bonds are capped with H. Its top was annealed with the learned potential PET-MAD-S 1.6, and r²SCAN+rVV10 then chose among several forms. For this record DFT relaxed all but the 60 held atoms of the slab's 123 (Si₄₅N₆₀H₁₈), in a periodic cell of 13.16 by 13.16 Å at 120° (1.50 nm²) that is 25 Å high. The cell's sides and the held atoms' places were set beforehand, with our DFT code, another plane-wave PAW code.", "dft": "Plane-wave PAW DFT in VASP 6.6.1, with a cutoff of 500 eV, the Γ point alone, Gaussian smearing of 0.01 eV and a dipole correction. Each gas is one molecule in a box, at the same cutoff. The PAW datasets are VASP's F_GW_new, H_GW, N_GW_new, S_h and Si, whose projectors are applied in real space on slabs. Structures were converged on r²SCAN+rVV10's own forces, to 0.03 eV/Å unless a doubt says otherwise, by our optimiser, in which a learned potential only chooses the next point. Each energy is then a single point from a fresh start, with its total moment held at a whole number. Where a closed shell on a slab had orbitals that polarise easily, or a narrow gap, a start with opposed moments was tried too, and a triplet if that won, if the gap was narrow or, in r²SCAN+rVV10, if one atom had filled and empty levels close together. A molecule with a small gap was tried at other total moments. Other methods began from r²SCAN+rVV10's moments, and on a slab kept an open shell's total. The lowest state is given, and that search can miss a lower one. The values in HSE06-D3(BJ), rev-vdW-DF2 and RPBE are such single points on r²SCAN+rVV10's structures, and not those methods' own minima or saddles. RPBE has no dispersion term, so can put a state that dispersion binds, as it does a large adsorbed molecule, far too high. The values on a finer k-mesh are single points on the same structures. Short launches in RPBE start each run, seed its spins, and print the charges of r²SCAN+rVV10's orbitals, which they then hold still. Their energies and forces, of which VASP can warn, aren't used. HSE06's exact exchange is on VASP's coarser grid (PRECFOCK = Fast), which by an estimate puts about 1% of such cases off by 0.02 to 0.05 eV, or over 10% of a small value.", "search": "Paths were searched with the potential PET-MAD (PET-MAD-S 1.6, learned from r²SCAN without spin), with D3(BJ) added. From 16 choices of reacting atoms it relaxed 80 poses with the bonds half made, tried to climb from 15 of them to saddles, and drove the bonds from 10 other starts, and found 10 paths, repeats included. One of the lowest paths was then tried in DFT. A lower path, or another reaction altogether, may exist. Any barrier between the gas and the path's start wasn't searched for in DFT. Beside those counts, a second search from 38 new starts, with another learned potential, offered DFT no further path. The lowest product was sought from poses of the whole gas, and then by 202 relaxations in another learned potential, with the fragments set down at random sites or as in like cases' products. DFT relaxed 2 of the forms that those searches gave. The times that are listed leave out those searches' runs on the potentials.", "zero_point_terms": "They are harmonic, from the vibrations of 12 atoms at and around the reacting bonds, with all the others held. DFT's are from central differences of 0.03 Å, which soften the turning of an X–H, so that a free H₂'s or HF's reads up to about 200i cm⁻¹. "}, "known_errors": ["This sort of step hasn't been checked against measurements. Where 17 saddles from the same search were set against experiments, mostly for small molecules on silicon and metals, r²SCAN+rVV10's energy from the gas was off by 0.38 eV on average (70% of their mean size), and too low in 16. These checks, and any counts of repeated searches, are from calculations in our DFT code, another code. The quickest 26 of 28 steps that were searched afresh in both codes had the same sort of outcome, though in one a search found only a part of the path. Their r²SCAN+rVV10 barriers and other energies differed by a mean 0.018 eV (under 2%), and by at most 0.05 eV but for two reaction energies (0.13 and 0.28 eV), whose searches probably found different products. The other 2 weren't compared.", "In a random 44 steps with a whole barrier, a harder search from another seed moved that by a mean 0.04 eV (3%), and lowered no highest saddle by over 0.05 eV, but in two it found only a barrier 0.3 or 0.5 eV (5 or 48%) higher. Of eight with a partial or stray path, it lowered one by 1.05 eV (75% of those barriers' mean). Of 11 with no barrier, it gave a saddle in one. ", "Energies are electronic ones, extrapolated to no smearing, with no zero-point, thermal or entropy terms and no spin–orbit coupling. They hold for this slab and coverage, and the slab's size wasn't varied for this case."], "doubts": ["This is the cleaved face, whose threefold Si and twofold N atoms have states in the gap. The crystal's own narrow channels run straight through the slab, to its held back.", "Some of these results are doubtful; see the notes after them."], "reacting_bonds": {"mechanism_searched": "One S–F bond parts. The halves were drawn towards open atoms of the surface, but are free to end anywhere, or to part further.", "site_and_mechanism": "with F drawn to Si and S to N", "bonds_to_break": ["F127–S124"], "pairs_that_the_search_drew_together": ["Si85–F127", "N103–S124"]}, "outcome": "No barrier was found along this path. DFT followed it downhill to the reacted state. It starts 0.28 eV below the reactants apart, with the gas's nearest atom 3.4 Å from one of the surface's. The lowest product found with no other bond of the gas parted is F (on 1 Si) + SF₃ (on 1 N and 1 Si).", "values": [{"quantity": "barrier from the path's start to its end", "definition": "No saddle was found, in r²SCAN+rVV10. The other methods didn't test that.", "eV": {"r²SCAN+rVV10": 0.0}}, {"quantity": "reaction energy", "definition": "The energy of the path's end less that of the reactants apart. It's negative where the step releases energy. The product is the minimum in which this path ends, and may not be the lowest.", "eV": {"r²SCAN+rVV10": -8.43, "HSE06-D3(BJ)": -8.25, "rev-vdW-DF2": -7.84, "RPBE": -6.7, "r²SCAN+rVV10 on a finer k-mesh": -8.44}, "agreement": "The slab's 3 methods with dispersion agree on the sign, and span 0.59 eV, or 7% of r²SCAN+rVV10's value. RPBE, without dispersion, has the same sign as r²SCAN+rVV10.", "zero_point_term_to_add_eV": {"r²SCAN+rVV10": 0.05}}, {"quantity": "reaction energy to the lowest product found, with no further reaction", "definition": "The energy of the same bond's splitting, to the lowest product of a separate search over sites and conformers, which a learned potential proposed and DFT relaxed. No path to that product was calculated. This case's series take this value. In it S124 is bonded to F126, N99, F128, F127 and Si89; F125 is bonded to Si85. The path's own product is lower, but has reacted further.", "eV": {"r²SCAN+rVV10": -3.96, "HSE06-D3(BJ)": -3.89, "rev-vdW-DF2": -3.49, "RPBE": -2.4, "r²SCAN+rVV10 on a finer k-mesh": -3.96}, "agreement": "The slab's 3 methods with dispersion agree on the sign, and span 0.47 eV, or 12% of r²SCAN+rVV10's value. RPBE, without dispersion, has the same sign as r²SCAN+rVV10."}], "states": {"about": "All of these are r²SCAN+rVV10's, unless a key names another method. An atom's number is its place in the cell, and a bonded neighbour is any atom within about 1.3 times the sum of the covalent radii, which at a saddle can be a mere contact. Energies count from the surface before the step, with any arriving gas far away. Stiff vibrations are the harmonic ones above 1300 cm⁻¹, of the atoms around the reacting bonds alone. A slab's gap and edges are those of the whole thin slab at its k-points, surface states and underside included, so they aren't the material's own. Where a molecule has no bound empty level, its LUMO is a state of its box. The dipole is the whole cell's, and is positive where its positive end is on top. Bader's charges are from VASP's smooth valence density, in basins that critic2 found, and in tests lay up to 0.23 e from those of our DFT code (about 6% of Si's, and 10% of H's). ", "in_order": [{"state": "the surface before the step", "is": "a minimum", "bonded_neighbours_Å": {"Si85": "N99 1.60, N79 1.70, N94 1.74", "N103": "Si93 1.60, Si67 1.68"}, "bader_charges_e": {"Si85": 2.91, "N103": -2.15}, "gap_eV": {"r²SCAN+rVV10": 2.87, "HSE06-D3(BJ)": 3.77}, "band_edges_from_the_vacuum_eV": {"r²SCAN+rVV10": {"highest_filled": -6.21, "lowest_empty": -3.34}, "HSE06-D3(BJ)": {"highest_filled": -6.76, "lowest_empty": -2.99}}, "dipole_e_Å": -1.16}, {"state": "the arriving gas", "is": "a molecule of SF₄", "lengths_Å": {"F127–S124": 1.67}, "bonded_neighbours_Å": {"S124": "F125 1.56, F126 1.56, F127 1.67, F128 1.67", "F127": "S124 1.67"}, "bader_charges_e": {"S124": 2.6, "F127": -0.65}, "homo_lumo_gap_eV": {"r²SCAN+rVV10": 5.7, "HSE06-D3(BJ)": 7.05}}, {"state": "the path's start", "is": "no minimum, but the point from which DFT's free relaxation began, as the potential's search placed it", "energy_eV": -0.28, "lengths_Å": {"F127–S124": 1.69, "Si85–F127": 3.36, "N103–S124": 3.62}}, {"state": "the path's end", "is": "a minimum", "energy_eV": -8.43, "lengths_Å": {"F127–S124": 2.31, "Si85–F127": 1.63, "N103–S124": 1.45}, "stiff_vibrations_per_cm": [1414], "bonded_neighbours_Å": {"Si85": "N99 1.63, N79 1.77, N94 1.77, F127 1.63", "N103": "S124 1.45, Si67 1.79", "S124": "N103 1.45, F126 1.59", "F127": "Si85 1.63"}, "bader_charges_e": {"Si85": 3.11, "N103": -1.66, "S124": 2.12, "F127": -0.82, "sum over the atoms from the gas": -1.0}, "gap_eV": {"r²SCAN+rVV10": 0.8, "HSE06-D3(BJ)": 1.62}, "dipole_e_Å": -1.13, "other_bonds_since_the_reactants": "Si87–N102, Si90–F128, Si93–N98 and Si93–F125 formed, and Si93–N103, S124–F125 and S124–F128 parted"}]}, "structures": {"about": "Positions in Å of the reacting groups and the atoms that hold them, with the vacuum along +z. The minima and saddles are r²SCAN+rVV10's. The slab is periodic in its plane, so two bonded atoms may be printed a cell apart.", "the path's start": "Si67 2.67 -0.19 11.64; N79 2.02 1.44 11.56; Si85 1.33 2.35 12.82; Si90 3.87 -3.83 12.79; Si93 1.38 -2.34 12.79; N94 2.19 3.79 13.26; N99 -0.25 2.37 13.04; N103 2.19 -0.98 13.05; S124 2.30 -0.33 16.61; F125 1.80 0.34 17.93; F126 3.83 -0.04 16.71; F127 2.14 1.19 15.87; F128 2.57 -1.72 17.49", "the path's end": "Si67 2.70 -0.10 11.51; N79 2.04 1.48 11.57; Si85 1.43 2.30 13.01; Si90 3.94 -3.55 13.05; Si93 0.61 -3.35 13.01; N94 2.20 3.88 13.19; N99 -0.20 2.29 13.02; N103 2.03 -0.80 13.01; S124 1.22 -0.53 14.19; F125 -0.01 -2.68 14.32; F126 2.04 -0.97 15.48; F127 2.07 1.62 14.34; F128 4.65 -2.96 14.32"}, "notes_on_the_results": {"doubts": ["By the path's end, Si93–N103, S124–F125 and S124–F128 parted too. The search didn't ask for that, and the energies include it."]}, "run_times": ["search for the step's paths with the learned potential PET-MAD and D3(BJ) (128 atoms): 2,185 s on 16 vCPUs (AMD EPYC).", "starts for a second search with the learned potential PET-MAD and D3(BJ) (128 atoms): 476 s on 8 vCPUs (AMD EPYC).", "searches for saddles and their ends with a learned potential, and not DFT (128 atoms): 98 s on one shared H100.", "r²SCAN+rVV10 relaxation in VASP, with the learned potential PET-MAD choosing the steps, 5 runs (123 to 128 atoms): 281 to 3,960 s each on 32 vCPUs (AMD EPYC, Intel Xeon).", "r²SCAN+rVV10 single point in VASP, after a rough start in RPBE, 10 runs (123 to 128 atoms): 255 to 2,909 s each on 32 vCPUs (AMD EPYC, Intel Xeon).", "r²SCAN+rVV10 relaxation of a molecule in VASP, with the learned potential PET-MAD choosing the steps (5 atoms): 310 s on 8 vCPUs (AMD EPYC).", "r²SCAN+rVV10 single point of a molecule in VASP, after a rough start in RPBE, 2 runs (5 atoms): 54 to 101 s each on 8 vCPUs (AMD EPYC).", "r²SCAN+rVV10 search for saddles and their ends in VASP, with the learned potential PET-MAD choosing the steps (128 atoms): 6,369 s on 32 vCPUs (AMD EPYC).", "rev-vdW-DF2 single point in VASP, after a rough start in RPBE, 3 runs (123 to 128 atoms): 253 to 546 s each on 16 vCPUs (AMD EPYC, Intel Xeon).", "RPBE single point in VASP, after a rough start in RPBE, 3 runs (123 to 128 atoms): 120 to 480 s each on 16 vCPUs (AMD EPYC).", "HSE06-D3(BJ) single point in VASP, after a rough start in RPBE, 3 runs (123 to 128 atoms): 409 to 497 s each on 32 vCPUs (AMD EPYC, Intel Xeon).", "rev-vdW-DF2 single point of a molecule in VASP, after a rough start in RPBE (5 atoms): 42 s on 8 vCPUs (AMD EPYC).", "RPBE single point of a molecule in VASP, after a rough start in RPBE (5 atoms): 24 s on 8 vCPUs (AMD EPYC).", "HSE06-D3(BJ) single point of a molecule in VASP, after a rough start in RPBE (5 atoms): 31 s on 8 vCPUs (AMD EPYC).", "r²SCAN+rVV10 force constants by finite differences in VASP, 2 runs (123 to 128 atoms): 3,488 to 6,850 s each on 32 vCPUs (AMD EPYC, Intel Xeon).", "r²SCAN+rVV10 force constants by finite differences in VASP (5 atoms): 965 s on 8 vCPUs (Intel Xeon)."]}